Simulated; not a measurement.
{"formula": "EuMgZnN2", "space_group": "P3m1", "property": "magnetic ground state among collinear orders", "method": {"name": "r²SCAN", "program": "dft", "known_error": "On compounds whose moments are Eu's in our tests, it told rightly whether a magnet has a net moment or is an antiferromagnet in 40 of 65, gave a net moment to 25 of the 51 antiferromagnets, and gave moments to all 6 that have no magnetic order. Its competing phases and elements may have used any of our builds. Put on one zero, their energies agreed within 0.13 meV per atom in nine of ten, but about one magnetic run in fifty ended in another state."}, "notes": ["The moments are spins alone, and a site's is that within a sphere whose radius is about 0.4 of its atom's shortest bond.", "A label such as N1 counts that element's sites, in the structure's order.", "The polarisation is averaged over about 0.1 eV.", "r²SCAN can make the volume of a compound of divalent Eu 5% too small.", "r²SCAN can choose the wrong magnetic order in a metal."], "caution": "Some of these results are doubtful; see the notes after them.", "structure": {"cell": {"a": 3.537, "c": 6.199}, "sites": [["Eu", "1a", 0, 0, 0], ["Mg", "1b", "1/3", "2/3", 0.3777], ["Zn", "1c", "2/3", "1/3", 0.6407], ["N", "1b", "1/3", "2/3", 0.7317], ["N", "1c", "2/3", "1/3", 0.2836]], "relaxed_in": "r²SCAN", "starting_structure": "a calculated one from the Open Quantum Materials Database"}, "values": {"magnetic_order": "ferromagnetic", "kind_of_order_is_decided_in_this_method": false, "net_moment_μB_per_formula_unit": 7.0, "magnetisation_T": 1.21, "site_moments_μB": {"Eu": 6.68, "N1": -0.04, "N2": -0.06}, "spin_polarisation_at_fermi_level_percent": 98, "list_of_orders": [{"order": "parallel spins", "energy_meV_per_magnetic_atom": 0}, {"order": "spins opposed in none of the Eu–Eu pairs at 3.54 Å, none at 6.13 Å and all at 6.20 Å", "energy_meV_per_magnetic_atom": 4.1}, {"order": "spins opposed in 1/3 of the Eu–Eu pairs at 3.54 Å, 2/3 at 6.13 Å and none at 6.20 Å", "energy_meV_per_magnetic_atom": 37}, {"order": "spins opposed in 2/3 of the Eu–Eu pairs at 3.54 Å, 2/3 at 6.13 Å and all at 6.20 Å", "energy_meV_per_magnetic_atom": 62}]}, "ground_state": {"method": "r²SCAN", "program": "dft", "energy_above_hull_meV_per_atom": 75}, "notes_on_the_results": {"notes": ["By their coarse meshes of k-points, the list's energies can be several meV off.", "The magnetic order is undecided, since the lowest states are too close to rank with confidence. One of them has opposed spins and no net moment, and the values are for another.", "This is the lowest state found from seven collinear starts. The list's distances and energies, per Eu, are from rougher runs with fewer k-points, on the structure relaxed from parallel spins. With the full k-points, and relaxed only where that promised a gain, the best other state lies 3.9 meV per Eu higher. The list leaves out further states, from +62 up.", "It isn't a half-metal: the minority spin has a gap of 1.86 eV, but the Fermi level lies 0.20 eV above it. r²SCAN puts europium's filled 4f states too high, which often closes a gap, and then makes its magnetic order and spin polarisation unreliable. In that functional the crystal's electrons nearly fill whole bands, so the real one may well be a semiconductor."]}}